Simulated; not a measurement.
{"material": "amorphous Ge₁₈Ga₁₄Se₆₈", "nominal_atomic_percent": {"Ga": 14.0, "Ge": 18.0, "Se": 68.0}, "how_its_cells_were_made": "A learned potential (a NEP) cooled 6 melts of about 100 atoms (starting temperature 1200 K) at 0.7 K/ps, under 0.3 GPa, and another, PET-MAD, annealed them. VASP, in r²SCAN+rVV10 without spin, then relaxed each glass's atoms and volume at 0 K. The melts were cooled under a load, which was chosen to bring six trial glasses near their measured densities. So fast a quench leaves more disorder than a real glass has, and the composition may really crystallise or unmix.", "cells": 6, "density": {"method": "The volume that VASP's r²SCAN+rVV10 gave after the learned potential's quench.", "known_error": "It was about 4% under the measured density in 32 chalcogenide glasses and films.", "g_per_cm3": 4.28}, "thermal_conductivity": {"method": "Calculated by the harmonic theory of Allen and Feldman, in r²SCAN+rVV10 without spin, by our plane-wave PAW DFT code. That relaxed each cell's atoms again at its volume, to 0.003 eV/Å, and found its force constants by perturbation theory, at 420 eV and Γ. They were interpolated to 4×4×4 wavevectors, with the long-ranged forces of the Born charges. Those forces are left out in cells 1, 3, 4, 5 and 6, where the filled and empty levels at that k-point, which may be a defect's, lie within 0.5 eV, and the levels there are smeared by 0.05 eV. A mode's diffusivity sums its couplings to the others by the heat flux, and we gave that sum's delta function a Gaussian's standard deviation of 0.41 to 0.43 meV, which is four spacings of the lower half of the modes. The modes have Bose–Einstein statistics, and the structure is frozen at every temperature. Anharmonicity, the long free paths of sound waves, any electrons' heat and a film's interfaces are left out.", "known_error": "It usually reads low, and it failed its check on changes. For about 35 chalcogenide glasses and films at room temperature, it gave a median of about 0.75 of the measured value, and 0.6 to 1.15 for eight in ten. Most bulk selenides read about 0.7, as did Ge₂Sb₂Te₅, the best-measured film, while one laboratory's films and two Te-rich glasses mostly read high. It followed the changes among bulk Ge–Ga–Se glasses, but among like tellurides it did worse than assuming none. Other temperatures are unchecked, and many such glasses soften or crystallise below 600 K.", "numerical_tests": "In tests on about ten chalcogenide cells, another k-point moved the value at 300 K by up to 4%, and the recommended 500 eV by about 1% at most. Leaving out the Born charges' forces lowered it by 2 to 6%. VASP's force constants, with our own sum, gave 7% more in one cell. Twice the atoms moved GeSe₂'s by −1 ± 3%.", "at_300_k_w_per_m_k": 0.157, "its_standard_error_over_the_cells": 0.004, "by_cell_at_300_k_w_per_m_k": {"1": 0.171, "2": 0.151, "3": 0.168, "4": 0.15, "5": 0.15, "6": 0.15}, "thermal_diffusivity_at_300_k_mm2_per_s": 0.119, "by_temperature_w_per_m_k": {"100 K": 0.139, "150 K": 0.149, "200 K": 0.153, "250 K": 0.155, "300 K": 0.157, "400 K": 0.158, "500 K": 0.159, "600 K": 0.159}}, "minimum_thermal_conductivity": {"method": "Cahill and Pohl's formula, for comparison, with the speeds of sound from Voigt's averages of VASP's r²SCAN+rVV10 elastic constants. For those a learned potential proposed how the ions follow a strain.", "known_error": "It reads high. For about 35 chalcogenides, the value at 300 K was a median 1.3 times the measured one, and 1.1 to 2.1 for eight in ten. Such cells' Young's moduli average about 14% under the measured ones, so the speeds are probably a little low.", "longitudinal_and_transverse_speeds_km_per_s": [2.3, 1.26], "at_300_k_w_per_m_k": 0.28, "at_high_temperature_w_per_m_k": 0.28}, "thermodynamics": {"method": "Our harmonic sums over the same r²SCAN+rVV10 modes of our DFT code, at constant volume.", "known_error": "They weren't checked against measurements. They leave out anharmonicity, expansion, the glass transition and the configurational entropy.", "heat_capacity_j_per_g_k": {"100 K": 0.219, "150 K": 0.265, "200 K": 0.288, "250 K": 0.3, "300 K": 0.307, "400 K": 0.315, "500 K": 0.319, "600 K": 0.321}, "vibrational_entropy_at_300_k_j_per_k_and_mole_of_atoms": 39.6, "zero_point_energy_mev_per_atom": 28.3}, "vibrations": {"method": "Our sums over the same harmonic r²SCAN+rVV10 modes and Allen–Feldman diffusivities of our DFT code, with the cells pooled. A participation ratio is 1 where all atoms share a mode's energy equally.", "known_error": "They weren't checked against measurements. In four cells of various glasses, VASP's wavenumbers agreed within about 5 cm⁻¹ (root mean square). So small a cell describes the lowest band poorly, and overstates a localised mode's participation ratio.", "columns": ["per cent of the modes", "their mean diffusivity in mm²/s", "per cent of the conductivity at 300 K", "their mean participation ratio at Γ", "per cent of the infrared intensity at Γ, by the Born charges of cell 2"], "by_wavenumber_per_cm": {"0 to 20": [2.2, 0.541, 10.4, 0.41, 0.1], "20 to 40": [7.1, 0.317, 20.2, 0.46, 0.4], "40 to 60": [9.6, 0.228, 19.4, 0.44, 0.9], "60 to 80": [11.2, 0.175, 17.3, 0.47, 1.6], "80 to 100": [10.4, 0.138, 12.5, 0.45, 2.4], "100 to 120": [7.7, 0.1, 6.7, 0.41, 2.4], "120 to 140": [4.8, 0.067, 2.8, 0.29, 0.6], "140 to 160": [2.9, 0.023, 0.6, 0.15, 2.7], "160 to 180": [3.1, 0.013, 0.3, 0.09, 2.8], "180 to 200": [6.0, 0.024, 1.2, 0.17, 4.7], "200 to 220": [5.1, 0.025, 1.0, 0.16, 7.2], "220 to 240": [4.8, 0.022, 0.9, 0.14, 10.1], "240 to 260": [6.6, 0.039, 2.1, 0.21, 23.6], "260 to 280": [7.4, 0.04, 2.3, 0.2, 17.0], "280 to 300": [5.7, 0.031, 1.3, 0.17, 10.5], "300 to 320": [4.8, 0.025, 0.9, 0.12, 10.5], "320 to 340": [0.7, 0.005, 0.0, 0.06, 2.4]}}, "run_times": ["r²SCAN+rVV10 relaxation, perturbation theory and Allen–Feldman sums in our DFT code, 5 runs (100 atoms): 3,201 to 3,747 s each on 16 vCPUs (AMD EPYC).", "r²SCAN+rVV10 relaxation, perturbation theory with a field and Allen–Feldman sums in our DFT code (100 atoms): 3,840 s on 16 vCPUs (AMD EPYC)."]}